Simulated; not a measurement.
{"material": "amorphous Ge₃₂S₃₇Se₃₁", "family": "selector and phase-change alloys", "design": {"base": "Ge", "second": "Se", "second_percent": 31, "third": "S", "third_percent": 37, "fourth": null, "fourth_percent": 0}, "nominal_atomic_percent": {"Ge": 32.0, "S": 37.0, "Se": 31.0}, "method": "A learned potential (a NEP) cooled 6 melts of about 100 atoms (starting temperature 1200 K) at 0.7 K/ps, under 0.3 GPa, and another, PET-MAD, annealed them. r²SCAN+rVV10 then relaxed each glass's atoms and volume at 0 K. The melts were cooled under a load, which was chosen to bring six trial glasses near their measured densities. So fast a quench leaves more disorder than a real glass has, and the composition may really crystallise or unmix. VASP then calculated the cells in r²SCAN+rVV10 at one k-point, without spin. A cell counts as relaxed if no force is over 0.15 eV/Å. A learned potential proposes how the ions follow a strain or a field, and directions in which it slides are pinned. That can leave one cell's modulus a fifth too high. The moduli are Voigt's averages, an upper bound. Neighbours are counted within 0.4 Å of the sum of their covalent radii but not across four-membered rings, and their means are over the atoms. The mean bond length averages each kind of bond's median. The formation energy is from the elements' crystals and molecules, whose runs had their own cutoff and k-meshes, with no correction. The electrons' responses are plain r²SCAN's. The spectrum is of independent electrons on a finer mesh, with the empty bands raised by HSE06's shift. Tauc's line is fitted where α is 100,000 to 400,000 per cm. The index is at 1550 nm, from that spectrum alone. The index leaves out the defects' absorption, below the Tauc gap or under 0.25 eV in r²SCAN. A nearly gapless cell's index can be a fifth from the others'.", "check_against_measurements": {"summary": "Against measurements on chalcogenide films and glasses, this method's mean error, and its root-mean-square error in a change, were: density 3% low and 4% (32 cases, and 1 with no value); Young's modulus 14% low and 20% (32 cases); index 7% high and 11% (18 cases); dielectric constant κ 4% high and 24% (8 cases, and 2 with no value); Tauc gap 22% low and 29% (27 cases). Over amorphous materials of all sorts, they were 1% high and 2% for 50 bond lengths, and 1% high and 13% for 53 coordination numbers. Between like materials the Tauc gap did no better than predicting no change. There were too few cases to judge dielectric constant κ. No formation energy or thermal conductivity was compared.", "properties": {"density": {"bar": "met", "least_change_taken_as_resolved": "10%"}, "Young's modulus": {"bar": "missed, with an error in a change of 20%, against a bar of 13% and 44% for predicting no change", "least_change_taken_as_resolved": "22%"}, "refractive index": {"bar": "missed, with an error in a change of 11%, against a bar of 3.5% and 22% for predicting no change", "least_change_taken_as_resolved": "13%"}, "mean bond length": {"bar": "missed, with an error in a change of 2.7% among films, against a bar of 2% and 22% for predicting no change", "least_change_taken_as_resolved": "4%"}, "mean coordination number": {"bar": "missed, with an error in a change of 13% (15% among films), against a bar of 10% and 69% for predicting no change", "least_change_taken_as_resolved": "17%"}}, "failed": {"Tauc gap, between like materials": "an error in a change of 29%, against a bar of 9% and 24% for predicting no change"}}, "remarks": ["Tauc's line is fitted to the cells' mean r²SCAN spectrum of independent electrons, raised by that much, where α is 100,000 to 400,000 cm⁻¹."], "density_g_per_cm3": {"mean": 3.342, "standard_error": 0.024, "cells": 6}, "youngs_modulus_gpa": {"mean": 14.114, "standard_error": 0.172, "cells": 6}, "refractive_index": {"mean": 2.207, "standard_error": 0.01, "cells": 4}, "static_dielectric_constant": {"mean": 6.621, "standard_error": 0.11, "cells": 4}, "tauc_gap_ev": {"mean": 1.832, "standard_error": 0.065, "cells": 4}, "mean_coordination": {"mean": 2.627, "standard_error": 0.007, "cells": 6}, "mean_bond_length_angstrom": {"mean": 2.298, "standard_error": 0.001, "cells": 6}, "formation_energy_ev_per_atom": {"mean": -0.235, "standard_error": 0.004, "cells": 6}, "reuss_lower_bound_on_youngs_modulus_gpa": 10.74, "neighbours": {"Ge": {"Ge": {"number": 0.021, "median_distance_angstrom": 2.478}, "S": {"number": 2.167, "median_distance_angstrom": 2.239}, "Se": {"number": 1.75, "median_distance_angstrom": 2.376}}, "S": {"Ge": {"number": 1.874, "median_distance_angstrom": 2.239}, "S": {"number": 0.054, "median_distance_angstrom": 2.047}, "Se": {"number": 0.077, "median_distance_angstrom": 2.21}}, "Se": {"Ge": {"number": 1.806, "median_distance_angstrom": 2.376}, "S": {"number": 0.091, "median_distance_angstrom": 2.21}, "Se": {"number": 0.118, "median_distance_angstrom": 2.347}}}, "spectrum": {"note": "Near and below the gap it includes the defect states that so fast a quench leaves.", "photon_energy_ev": [0.8, 1.3, 1.8, 2.3, 2.8, 3.3, 3.8, 4.3, 4.8], "epsilon_2": [0.0, 0.016, 0.008, 0.288, 0.996, 2.203, 3.536, 3.865, 4.038]}, "notes_on_the_results": {"remarks": ["HSE06's highest filled and lowest empty levels at Γ, which may be a defect's, lie 2.16, 1.17, 2.42, 2.16 eV apart in the cells. It puts the six levels on each side of the gap 0.66 eV further apart, on average, than r²SCAN does.", "The cells' own indices are 2.180, 2.226, 2.202, 2.219, and those cells' mean density is 3.328 g/cm³."]}, "run_times": ["melt and quench on a learned NEP in LAMMPS, and an anneal on PET-MAD-S 1.6, 6 runs (100 atoms): 721 to 1,568 s each on 4 vCPUs (AMD EPYC, Intel Xeon).", "r²SCAN+rVV10 relaxation in VASP, 6 runs (100 atoms): 232 to 3,682 s each on 16 vCPUs (AMD EPYC, Intel Xeon).", "r²SCAN response to a field in VASP, 4 runs (100 atoms): 1,470 to 2,610 s each on 16 vCPUs (AMD EPYC).", "r²SCAN+rVV10 force constants in VASP, 4 runs (100 atoms): 786 to 1,224 s each on 16 vCPUs (AMD EPYC).", "r²SCAN+rVV10 elastic constants in VASP, 6 runs (100 atoms): 800 to 1,277 s each on 16 vCPUs (AMD EPYC, Intel Xeon).", "HSE06 levels in VASP, 4 runs (100 atoms): 157 to 218 s each on 16 vCPUs (AMD EPYC, Intel Xeon).", "r²SCAN optical spectrum in VASP, 4 runs (100 atoms): 610 to 908 s each on 16 vCPUs (AMD EPYC, Intel Xeon)."]}